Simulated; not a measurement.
{"formula": "Ba4Fe3S6F4", "space_group": "Pnma", "property": "altermagnetism and spin splitting", "method": {"name": "r²SCAN", "program": "dft", "known_error": "Its classing of a given order agreed with a second analysis for all 137 antiferromagnets in our tests, so it is as sure as the calculated order and structure."}, "notes": ["The remaining notes are on the crystal's structure and ground state.", "r²SCAN can choose the wrong magnetic order, or give one to a crystal that really has none."], "caution": "The crystal's structure or ground state is in some doubt; see the notes after the results.", "values": {"is_altermagnet": false, "largest_spin_moment_within_a_sphere_μB": 3.55, "best_other_order_less_best_altermagnet_meV_per_magnetic_atom": -17}, "structure": {"cell": {"a": 12.307, "b": 19.195, "c": 6.117}, "sites": [["Ba", "8d", 0.0017, 0.0796, 0.2485], ["Ba", "8d", 0.2487, 0.0781, 0.7421], ["Fe", "4c", 0.0594, 0.25, 0.8942], ["Fe", "4c", 0.2039, 0.25, 0.3659], ["Fe", "4c", 0.4082, 0.25, 0.9116], ["S", "4c", 0.0204, 0.25, 0.2604], ["S", "4c", 0.2362, 0.25, 0.7465], ["S", "8d", 0.0109, 0.651, 0.2547], ["S", "8d", 0.2393, 0.648, 0.7388], ["F", "8d", 0.1236, -0.0009, 0.4959], ["F", "8d", 0.1237, 0.0009, 0.9953]], "relaxed_in": "r²SCAN", "starting_structure": "a measured one from the Crystallography Open Database"}, "ground_state": {"method": "r²SCAN", "program": "dft", "energy_above_hull_meV_per_atom": 1, "magnetic_order": "antiferromagnetic"}, "notes_on_the_results": {"notes": ["In the calculated order, spins are parallel out to 2.64 Å, and opposed in all of the Fe1–Fe2 pairs at 3.39 Å and in none at 3.69 Å. An element's sites are numbered as they come in the structure. The real crystal's pattern can be another.", "It isn't an altermagnet, since a translation takes one spin's atoms to the other's, which makes the two spins' bands the same at every k-point. Of the orders that were searched, the best altermagnet lies 17 meV per Fe higher. That compares the best order of each sort on the structure and k-points of the search's rougher runs, and so leaves out what each gains by relaxing.", "The remaining notes are on the crystal's structure and ground state.", "The crystal's relaxation moved far from the starting structure.", "An atom of Fe has a shortest bond of 2.35 Å, against 2.51 in the starting structure.", "Without a U, the gap in r²SCAN of a compound with moments on an open d shell can be several times too narrow."]}}